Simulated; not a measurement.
{"formula": "Y5PtCu4", "space_group": "P4/mmm", "property": "orbital make-up of the electronic states", "method": {"name": "r²SCAN, with Löwdin's projections of the states", "program": "our DFT code", "known_error": "In our tests on 61 crystals, our DFT code and VASP agreed within 0.05 eV on a centre and 1 point on a share nine times in ten, but another choice of orbitals often changes a share by 10 to 60% of itself, and typically moves a centre by 0.1 eV, or by 0.3 for an early metal's d and 0.7 for a metal's p."}, "notes": ["Our DFT code projects the states on free atoms' orbitals, made orthogonal by Löwdin's method, and our own script averages over energy, so counts and shares are approximate.", "A shell's centre is the mean energy of the middle 80% of its filled states, over all its element's atoms, and its marks are the means around their 10% and 90% points. Its count includes its share of the bonds, so a formally empty shell has one too.", "Energies are from the Fermi level, and states are counted down to −12 eV, or −17 for Y 4d. A shell may have gaps between its marks, so its centre is a mean and needn't be a level. Weight in a distant band can pull a mark far out, and the centre too.", "Densities of states are of both spins, and are converged to about 5%, except beside narrow peaks and in dips. Those at the Fermi level are averaged over about 0.1 eV, so beside a steep edge they take in its tail.", "The rest of the states lies in shells that aren't named, such as most elements' outer s, or in no orbital, as between the atoms. Most metals' empty p shells aren't projected on, so their neighbours' counts and shares take in part of that weight.", "The d shell of Y is wide enough to take in part of the neighbours' states, so its weight in the filled states and at the Fermi level can be too high.", "These states are calculated without spin–orbit coupling, which would split Pt 5d."], "structure": {"cell": {"a": 3.471, "c": 17.333}, "sites": [["Y", "1a", 0, 0, 0], ["Y", "2g", 0, 0, 0.2001], ["Y", "2g", 0, 0, 0.4007], ["Pt", "1d", 0.5, 0.5, 0.5], ["Cu", "2h", 0.5, 0.5, 0.0992], ["Cu", "2h", 0.5, 0.5, 0.2988]], "relaxed_in": "r²SCAN", "starting_structure": "a calculated one from the Alexandria database"}, "values": {"filled_shells": {"Y 4d": {"electrons_per_atom": 2.2, "centre_eV": -2.15, "lower_mark_eV": -4.3, "upper_mark_eV": -0.3}, "Pt 5d": {"electrons_per_atom": 9.0, "centre_eV": -3.56, "lower_mark_eV": -4.4, "upper_mark_eV": -2.3}, "Cu 3d": {"electrons_per_atom": 9.7, "centre_eV": -3.12, "lower_mark_eV": -3.5, "upper_mark_eV": -2.6}}, "states_at_the_fermi_level_per_eV_per_atom": 0.59, "mean_states_per_eV_per_atom_in_ranges_from_the_fermi_level": {"−1.5 to 0 eV": 0.55, "−0.3 to 0 eV": 0.64, "0 to 0.3 eV": 0.58, "0 to 1.5 eV": 0.73}, "shares_at_the_fermi_level_percent": {"Y 4d": 61, "Cu 3d": 7, "Pt 5d": 4, "the rest": 28}, "states_at_the_fermi_level_per_eV_per_atom_of_its_element": {"Y 4d": 0.73, "Pt 5d": 0.22, "Cu 3d": 0.1}}, "ground_state": {"method": "r²SCAN", "program": "our DFT code", "energy_above_hull_meV_per_atom": 46, "magnetic_order": "none"}, "notes_on_the_results": {"notes": ["Within 1.5 eV of the Fermi level the density of states, per eV and atom and averaged over about 0.1 eV, is highest (1.43) at +0.70 eV. It stays above half of that from +0.48 to +0.93 eV. Within 1.5 eV of the Fermi level it is lowest (0.26) at the lower end of that range."]}, "run_times": {"this_property": ["Our DFT code, r²SCAN single point with density of states (10 atoms, 300 k-points, 1,444-point k-mesh for the density of states): 21 s on 16 vCPUs (AMD EPYC)."]}}